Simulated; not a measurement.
{"formula": "Ca5Ag2Sn", "space_group": "I4/mcm", "property": "relaxed structure and formation energy", "method": {"name": "r²SCAN", "program": "dft", "known_error": "On alloys and other crystals with few anions or none in our tests, it missed measured formation enthalpies by 0.05 eV per atom and volumes by 1.5% on average. Its competing phases and elements may have used any of our builds. Put on one zero, their energies agreed within 0.13 meV per atom in nine of ten, but about one magnetic run in fifty ended in another state."}, "notes": ["A learned potential took the relaxation's first steps, and DFT finished it. No distortion of lower symmetry was looked for, except any that an order of spins or orbitals brings, so the crystal may be unstable against one.", "The values with spin–orbit coupling rest on a further run, with no atom moved. All the others leave it out.", "The hull is built from a list of measured and predicted phases of these elements, in the same method. Most of those were relaxed by a learned potential and then loosely by DFT, which in a few left the potential's cell as it was.", "In our tests the cohesive energies of 22 transition metals missed by 0.4 eV per atom on average, and a compound carries its elements' errors in proportion.", "The states at the Fermi level are averaged over about 0.1 eV.", "A label such as Ca1 counts that element's sites, in the structure's order.", "The formation energy is relative to fcc Ca, fcc Ag and grey Sn.", "Our list of phases has no other structure of this formula, so none was compared.", "r²SCAN puts grey tin, the reference for Sn, about 0.1 eV per atom too far below white tin, the metal (against the real difference in Mehl et al., arXiv:2010.07168). So a metal's formation energy can be about 0.1 eV too high for each Sn atom, as our fit to measured intermetallics also finds, with a wide scatter. That changes its energy above the hull only where elemental Sn is a competing phase."], "values": {"formation_energy_eV_per_atom": -0.439, "energy_above_hull_meV_per_atom": 15, "cohesive_energy_eV_per_atom": 2.87, "band_gap_eV": 0.0, "states_at_fermi_level_per_eV_per_atom": 0.45, "unenhanced_sommerfeld_coefficient_mJ_per_K2_per_mol_of_atoms": 1.05, "density_g_per_cm3": 3.69, "volume_Å3_per_atom": 30.08, "magnetic_order": "none", "formation_energy_with_spin_orbit_eV_per_atom": -0.44, "band_gap_with_spin_orbit_eV": 0.0, "states_at_fermi_level_with_spin_orbit_per_eV_per_atom": 0.45, "dimensions_of_bonding": 3, "is_polar": false, "nearest_neighbours_Å": {"Ag–Ag": 2.75, "Ca–Ag": 3.18, "Ca–Sn": 3.37}, "neighbours": {"Ca1": "4 Ag at 3.20 Å, 8 Ca at 3.67 Å and 2 Sn at 3.72 Å", "Ca2": "3 Ag (1 at 3.18 and 2 at 3.22 Å), 2 Sn at 3.37 Å and 4 Ca (1 at 3.61, 2 at 3.67 and 1 at 3.93 Å)", "Ag": "1 Ag at 2.75 Å and 8 Ca (2 at 3.18, 2 at 3.20 and 4 at 3.22 Å)", "Sn": "10 Ca (8 at 3.37 and 2 at 3.72 Å)"}, "lowest_mixture_of_other_formulas": [{"formula": "Ca5Ag3", "space_group": "I4/mcm", "share_of_atoms": 0.5, "formation_energy_eV_per_atom": -0.257, "structure_is_from": "the Materials Project"}, {"formula": "Ca2Sn", "space_group": "Pnma", "share_of_atoms": 0.375, "formation_energy_eV_per_atom": -0.766, "structure_is_from": "the Materials Project"}, {"formula": "CaAg", "space_group": "Cmcm", "share_of_atoms": 0.125, "formation_energy_eV_per_atom": -0.306, "structure_is_from": "the Materials Project"}], "energy_above_that_mixture_meV_per_atom": 15}, "structure": {"cell": {"a": 8.04, "c": 14.894}, "sites": [["Ca", "4c", 0, 0, 0], ["Ca", "16l", 0.173, 0.673, 0.1439], ["Ag", "8h", 0.3791, 0.8791, 0], ["Sn", "4a", 0, 0, 0.25]], "relaxed_in": "r²SCAN", "before_relaxation": {"source": "a calculated one from the Alexandria database", "space_group": "I4/mcm", "cell": {"a": 8.08, "c": 14.847}, "sites": [["Ca", "4c", 0, 0, 0], ["Ca", "16l", 0.1703, 0.6703, 0.1449], ["Ag", "8h", 0.3761, 0.8761, 0], ["Sn", "4a", 0, 0, 0.25]]}}, "notes_on_the_results": {"notes": ["The relaxed crystal is itself among the listed phases, one from Alexandria.", "The relaxation ended with a net 0.10 μB in its cell of 16 atoms, which counts as only a trace, so the final run had no spin."]}, "run_times": {"relaxation_and_ground_state": ["The learned potential PET-MAD, first guess at the structure, which DFT may not use (16 atoms): 11 s on 4 vCPUs (AMD EPYC).", "r²SCAN single point, 4 runs (16 atoms): from 17 s (75 k-points, light settings) to 55 s (3×3×3 k-mesh, spin-polarised) on 4 vCPUs (Intel Xeon), summing to 2.6 min.", "r²SCAN relaxation (16 atoms, 5×5×5 k-mesh, spin-polarised, 5 steps): 77 s on 16 vCPUs (Intel Xeon).", "r²SCAN single point with band energies (16 atoms, 5×5×5 k-mesh, bands at 61 k-points): 11 s on 16 vCPUs (AMD EPYC).", "r²SCAN single point with density of states (16 atoms, 75 k-points, 600-point k-mesh for the density of states): 23 s on 16 vCPUs (Intel Xeon).", "r²SCAN+SOC single point with density of states (16 atoms, 75 k-points, 600-point k-mesh for the density of states): 45 s on 16 vCPUs (AMD EPYC).", "Together these used 53 vCPU-minutes."]}}